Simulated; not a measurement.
{"formula": "MnPdCu4", "space_group": "C2/m", "property": "relaxed structure and formation energy", "method": {"name": "r²SCAN", "program": "dft", "known_error": "On magnetic metals in our tests, it missed measured formation enthalpies by 0.08 eV per atom and volumes by 2% on average. Its competing phases and elements may have used any of our builds. Put on one zero, their energies agreed within 0.13 meV per atom in nine of ten, but about one magnetic run in fifty ended in another state."}, "notes": ["A learned potential took the relaxation's first steps, and DFT finished it. No distortion of lower symmetry was looked for, except any that an order of spins or orbitals brings, so the crystal may be unstable against one.", "The hull is built from a list of measured and predicted phases of these elements, in the same method. Most of those were relaxed by a learned potential and then loosely by DFT, which in a few left the potential's cell as it was.", "In our tests the cohesive energies of 22 transition metals missed by 0.4 eV per atom on average, and a compound carries its elements' errors in proportion.", "The states at the Fermi level are averaged over about 0.1 eV.", "A label such as Cu1 counts that element's sites, in the structure's order.", "The formation energy is relative to antiferromagnetic δ-Mn (lower in r²SCAN than its usual form), fcc Pd (ferromagnetic in r²SCAN, unlike the real metal; the moments lower that metal by about 10 meV per Pd atom) and fcc Cu.", "Our list of phases has no other structure of this formula, so none was compared.", "r²SCAN can give a metal moments that are too large, or that the real one lacks, and can choose the wrong order."], "structure": {"cell": {"a": 8.373, "b": 3.652, "c": 5.239, "beta": 108.84}, "sites": [["Mn", "2a", 0, 0, 0], ["Pd", "2c", 0, 0, 0.5], ["Cu", "4i", 0.3291, 0, 0.1636], ["Cu", "4i", 0.3303, 0, 0.6669]], "relaxed_in": "r²SCAN", "before_relaxation": {"source": "a calculated one from the Alexandria database", "space_group": "C2/m", "cell": {"a": 8.453, "b": 3.7, "c": 5.283, "beta": 109.53}, "sites": [["Mn", "2a", 0, 0, 0], ["Pd", "2c", 0, 0, 0.5], ["Cu", "4i", 0.3296, 0, 0.1615], ["Cu", "4i", 0.3324, 0, 0.6685]]}}, "values": {"formation_energy_eV_per_atom": -0.104, "energy_above_hull_meV_per_atom": 77, "cohesive_energy_eV_per_atom": 3.92, "band_gap_eV": 0.0, "states_at_fermi_level_per_eV_per_atom": 0.32, "unenhanced_sommerfeld_coefficient_mJ_per_K2_per_mol_of_atoms": 0.76, "density_g_per_cm3": 9.1, "volume_Å3_per_atom": 12.63, "magnetic_order": "ferromagnetic", "kind_of_order_is_decided_in_this_method": true, "net_moment_μB_per_formula_unit": 4.47, "dimensions_of_bonding": 3, "is_polar": false, "nearest_neighbours_Å": {"Cu–Cu": 2.56, "Mn–Cu": 2.61, "Pd–Cu": 2.62}, "neighbours": {"Mn": "10 Cu (6 at 2.61 and 4 at 2.63 Å) and 2 Pd at 2.62 Å [cuboctahedron]", "Pd": "10 Cu (6 at 2.62 and 4 at 2.63 Å) and 2 Mn at 2.62 Å [cuboctahedron]", "Cu1": "7 Cu at 2.56 to 2.70 Å, 3 Mn (1 at 2.61 and 2 at 2.63 Å) and 2 Pd at 2.62 Å [cuboctahedron]", "Cu2": "7 Cu at 2.58 to 2.70 Å, 2 Mn at 2.61 Å and 3 Pd (1 at 2.62 and 2 at 2.63 Å) [cuboctahedron]"}, "shortest_distances_of_other_pairs_Å": {"Mn–Mn": 3.65, "Pd–Pd": 3.65}, "lowest_mixture_of_other_formulas": [{"formula": "Cu", "share_of_atoms": 0.667}, {"formula": "MnPd", "space_group": "P4/mmm", "share_of_atoms": 0.333, "formation_energy_eV_per_atom": -0.544, "structure_is_from": "the Materials Project"}], "energy_above_that_mixture_meV_per_atom": 77}, "run_times": {"relaxation_and_ground_state": ["The learned potential PET-OMat, first guess at the structure, which DFT may not use (6 atoms): 10 s on 4 vCPUs (AMD EPYC).", "r²SCAN single point, 2 runs (6 atoms, spin-polarised): 10 s (135 k-points) and 25 s (576 k-points, light settings) on 4 vCPUs (AMD EPYC).", "r²SCAN single point, 11 runs (spin-polarised): from 11 s (12 atoms, 288 k-points, light settings) to 61 s (24 atoms, 144 k-points, light settings) on 16 vCPUs (AMD EPYC), summing to 4.6 min.", "r²SCAN relaxation, 5 runs (spin-polarised): from 19 s (12 atoms, 240 k-points, 6 steps) to 27 s (12 atoms, 588 k-points, 5 steps) on 16 vCPUs (AMD EPYC), summing to 1.8 min.", "r²SCAN relaxation (12 atoms, 240 k-points, spin-polarised, 7 steps): 8.9 min on 16 vCPUs (AMD EPYC).", "r²SCAN relaxation (12 atoms, 560 k-points, spin-polarised, 5 steps): 9.1 min on 32 vCPUs (AMD EPYC).", "r²SCAN single point (12 atoms, 560 k-points, spin-polarised): 2.9 min on 32 vCPUs (AMD EPYC).", "r²SCAN single point with band energies, 2 runs (6 atoms, 1,176 k-points, bands at 430 k-points, spin-polarised): 21 to 24 s each on 16 vCPUs.", "Together these used 11 vCPU-hours."]}}